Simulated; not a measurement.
{"formula": "Tl2BaNbCl8", "space_group": "P2/m", "property": "relaxed structure and formation energy", "method": {"name": "r²SCAN+rVV10", "program": "our DFT code"}, "notes": ["The values with spin–orbit coupling rest on a further run, with no atom moved and the spins started along c. All the others leave it out. In our tests on six compounds, our DFT code and VASP differed by 0.01 eV per atom on average in the coupling's effect on the formation energy.", "The hull is built from a list of measured and predicted phases of these elements, in the same method. Most of those were relaxed by a learned potential and then loosely by DFT, which in a few left the potential's cell as it was.", "In our tests the cohesive energies of 22 transition metals missed by 0.4 eV per atom on average, and a compound carries its elements' errors in proportion.", "Without spin–orbit coupling, which lowers free atoms of Tl, Pb, Bi and Po, the cohesive energy is too high.", "A label such as Cl1 counts that element's sites, in the structure's order.", "The formation energy is relative to hcp Tl, bcc Ba, bcc Nb and Cl₂ molecules.", "Our list of phases has no other structure of this formula, so none was compared.", "Its gap is called direct or indirect in the zone of the magnetic cell, which is twice as large as the crystal's primitive cell and folds its bands.", "Without a U, the gap in r²SCAN+rVV10 of a compound with moments on an open d shell can be several times too narrow.", "r²SCAN+rVV10 can choose the wrong magnetic order, or give one to a crystal that really has none."], "caution": "Some of these results are doubtful; see the notes after them.", "values": {"formation_energy_eV_per_atom": -1.771, "energy_above_hull_meV_per_atom": 101, "cohesive_energy_eV_per_atom": 3.79, "band_gap_eV": 0.68, "gap_is_direct": true, "least_direct_gap_eV": 0.68, "density_g_per_cm3": 4.21, "volume_Å3_per_atom": 30.34, "magnetic_order": "antiferromagnetic", "kind_of_order_is_decided_in_this_method": true, "net_moment_μB_per_formula_unit": 0.0, "formation_energy_with_spin_orbit_eV_per_atom": -1.741, "band_gap_with_spin_orbit_eV": 0.66, "dimensions_of_bonding": 3, "is_polar": false, "nearest_neighbours_Å": {"Nb–Cl": 2.34, "Tl–Cl": 3.01, "Ba–Cl": 3.07}, "neighbours": {"Tl": "6 Cl (2 at 3.01, 2 at 3.18 and 2 at 3.36 Å) [2 more Cl at 3.72 Å]", "Ba": "8 Cl (2 at 3.07, 4 at 3.19 and 2 at 3.62 Å)", "Nb": "6 Cl (2 at 2.34 and 4 at 2.48 Å) [NbCl₆ octahedron, angles 87 to 93°]", "Cl1": "2 Tl at 3.01 Å and 2 Ba at 3.07 and 3.62 Å", "Cl2": "1 Nb at 2.34 Å and 2 Tl at 3.18 Å", "Cl3": "1 Nb at 2.48 Å, 1 Ba at 3.19 Å and 1 Tl at 3.36 Å"}, "lowest_mixture_of_other_formulas": [{"formula": "Tl2NbCl6", "space_group": "I4/mmm", "share_of_atoms": 0.75, "formation_energy_eV_per_atom": -1.486, "structure_is_from": "Alexandria"}, {"formula": "BaCl2", "space_group": "Pnma", "share_of_atoms": 0.25, "formation_energy_eV_per_atom": -3.03, "structure_is_from": "the Materials Project"}], "energy_above_that_mixture_meV_per_atom": 101}, "structure": {"cell": {"a": 5.682, "b": 8.956, "c": 7.451, "beta": 106.22}, "sites": [["Tl", "2i", 0, 0.2552, 0], ["Ba", "1g", 0.5, 0, 0.5], ["Nb", "1h", 0.5, 0.5, 0.5], ["Cl", "2m", -0.0335, 0, 0.2537], ["Cl", "2n", 0.0891, 0.5, 0.3205], ["Cl", "4o", 0.4344, 0.3, 0.7109]], "relaxed_in": "r²SCAN+rVV10", "before_relaxation": {"source": "a calculated one from the Alexandria database", "space_group": "P2/m", "cell": {"a": 6.693, "b": 8.778, "c": 7.344, "beta": 91.7}, "sites": [["Tl", "2i", 0, 0.2586, 0], ["Ba", "1g", 0.5, 0, 0.5], ["Nb", "1h", 0.5, 0.5, 0.5], ["Cl", "2m", 0.1371, 0, 0.2375], ["Cl", "2n", 0.1908, 0.5, 0.3347], ["Cl", "4o", 0.374, 0.2988, 0.7063]]}}, "notes_on_the_results": {"notes": ["DFT reaches this structure both by itself and after a learned potential has taken the relaxation's first steps. No distortion of lower symmetry was looked for, except any that an order of spins or orbitals brings, so the crystal may be unstable against one.", "The crystal's relaxation moved far from the starting structure.", "Through its 6 Cl, Tl shares edges with 2 Tl, 2 Ba and 2 Nb, and corners with 2 Ba. Through its 8 Cl, Ba shares edges with 4 Tl, 2 Ba and 2 Nb, and corners with 4 Tl. Through its 6 Cl, Nb shares edges with 4 Tl and 2 Ba.", "The strongest bonds, judged by their lengths, form a three-dimensional network, which would be layers without the Ba–Cl bonds of 3.62 Å or more."], "on_the_method": {"known_error": "On compounds with a large volume per atom in our tests, it missed measured formation enthalpies by 0.06 eV per atom and volumes by 1.7% on average. Its competing phases and elements may have used any of our builds. Put on one zero, their energies agreed within 0.13 meV per atom in nine of ten, but about one magnetic run in fifty ended in another state."}}, "run_times": {"relaxation_and_ground_state": ["The learned potential PET-MAD, first guess at the structure, which DFT may not use (12 atoms): 10 s on 4 vCPUs (AMD EPYC).", "Our DFT code, r²SCAN+rVV10 single point, 4 runs (12 atoms): from 11 s (36 k-points, light settings) to 31 s (24 k-points, spin-polarised) on 4 vCPUs (Intel Xeon), summing to 94 s.", "Our DFT code, r²SCAN+rVV10 single point, 19 runs (spin-polarised): from 4 s (12 atoms, 54 k-points, light settings) to 26 s (12 atoms, 160 k-points) on 16 vCPUs, summing to 4.6 min.", "Our DFT code, r²SCAN+rVV10 relaxation, 6 runs (spin-polarised): from 10 s (12 atoms, 36 k-points, 2 steps) to 37 s (12 atoms, 120 k-points, 2 steps) on 16 vCPUs (Intel Xeon), summing to 2.7 min.", "Our DFT code, r²SCAN+rVV10 single point with band energies, 3 runs (24 atoms, spin-polarised): from 21 s (3×3×3 k-mesh, bands at 11 k-points) to 85 s (60 k-points, bands at 91 k-points) on 16 vCPUs (Intel Xeon), summing to 2.3 min.", "Our DFT code, r²SCAN+rVV10+SOC single point with band energies (24 atoms, 3×3×3 k-mesh, bands at 11 k-points): 1.7 min on 16 vCPUs (Intel Xeon).", "Together these used 3.1 vCPU-hours."]}}